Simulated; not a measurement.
{"formula": "C18H15ClO4", "space_group": "P2_1", "property": "orbital make-up of the electronic states", "method": {"name": "r²SCAN+rVV10, with Löwdin's projections of the states", "program": "our DFT code", "known_error": "In our tests on 61 crystals, our DFT code and VASP agreed within 0.05 eV on a centre and 1 point on a share nine times in ten, but another choice of orbitals often changes a share by 10 to 60% of itself, and typically moves a centre by 0.1 eV, or by 0.3 for an early metal's d and 0.7 for a metal's p."}, "notes": ["Our DFT code projects the states on free atoms' orbitals, made orthogonal by Löwdin's method, and our own script averages over energy, so counts and shares are approximate.", "A shell's centre is the mean energy of the middle 80% of its filled states, over all its element's atoms, and its marks are the means around their 10% and 90% points. Its count includes its share of the bonds, so a formally empty shell has one too.", "What a shell has below the lowest energy that is counted, as in the 2s bands of N, O and F, is left out, so its count can be short.", "Energies are from the valence-band top, and states are counted down to −12 eV. A shell may have gaps between its marks, so its centre is a mean and needn't be a level. Weight in a distant band can pull a mark far out, and the centre too.", "The shares of the highest filled and the lowest empty state are means over any states that are degenerate with them. Those within 0.3 eV can differ, since a flatter band nearby can outweigh that state.", "The rest of the states lies in shells that aren't named, such as most elements' outer s, or in no orbital, as between the atoms.", "The remaining notes are on the crystal's structure and ground state.", "In a crystal of molecules, the gap in r²SCAN+rVV10 was typically 35 to 45% narrower than by G₀W₀ in our tests."], "values": {"filled_shells": {"C 2p": {"electrons_per_atom": 2.7, "centre_eV": -5.04, "lower_mark_eV": -9.4, "upper_mark_eV": -1.3}, "H 1s": {"electrons_per_atom": 0.7, "centre_eV": -5.65, "lower_mark_eV": -9.7, "upper_mark_eV": -2.9}, "O 2p": {"electrons_per_atom": 4.4, "centre_eV": -4.18, "lower_mark_eV": -8.0, "upper_mark_eV": -1.0}, "Cl 3p": {"electrons_per_atom": 5.1, "centre_eV": -3.36, "lower_mark_eV": -6.8, "upper_mark_eV": -1.6}}, "shares_within_0.3_eV_of_the_valence_band_top_percent": {"C 2p": 68, "O 2p": 27, "H 1s": 3, "the rest": 2}, "shares_within_0.3_eV_of_the_conduction_band_bottom_percent": {"C 2p": 73, "O 2p": 17, "H 1s": 3, "Cl 3p": 2, "the rest": 4}, "shares_of_the_highest_filled_state_percent": {"C 2p": 66, "O 2p": 29, "H 1s": 3, "the rest": 2}, "shares_of_the_lowest_empty_state_percent": {"C 2p": 73, "O 2p": 17, "H 1s": 3, "Cl 3p": 2, "the rest": 4}}, "structure": {"cell": {"a": 9.802, "b": 6.45, "c": 12.979, "beta": 109.27}, "sites": [["C", "2a", 0.0331, -0.0018, 0.1859], ["C", "2a", 0.0874, 0.1009, 0.6883], ["C", "2a", 0.1226, 0.4478, 0.9938], ["C", "2a", 0.1447, 0.9824, 0.7819], ["C", "2a", 0.1601, 0.1108, 0.613], ["C", "2a", 0.2712, 0.8683, 0.7977], ["C", "2a", 0.2796, 0.4134, 0.0628], ["C", "2a", 0.2867, 1, 0.6272], ["C", "2a", 0.3031, 0.4882, 0.3423], ["C", "2a", 0.3079, 0.7893, -0.0001], ["C", "2a", 0.313, 0.4968, 0.2385], ["C", "2a", 0.3395, 0.876, 0.7185], ["C", "2a", 0.3409, 0.7421, 0.8967], ["C", "2a", 0.3414, 0.6671, 0.4061], ["C", "2a", 0.3597, 0.6721, 0.1976], ["C", "2a", 0.3648, 0.6221, 0.0858], ["C", "2a", 0.3894, 0.8442, 0.3669], ["C", "2a", 0.3998, 0.8473, 0.262], ["H", "2a", -0.0131, 0.1842, 0.6733], ["H", "2a", 0.0189, 0.0256, 0.2644], ["H", "2a", 0.0759, 0.1352, 0.1583], ["H", "2a", 0.1047, 0.8667, 0.1902], ["H", "2a", 0.0881, 0.9783, 0.8409], ["H", "2a", 0.1936, 0.8226, 0.9845], ["H", "2a", 0.2658, 0.3498, 0.372], ["H", "2a", 0.3288, 0.2995, 0.0241], ["H", "2a", 0.3324, 0.6666, 0.4872], ["H", "2a", 0.3427, 0.0131, 0.5683], ["H", "2a", 0.3654, 0.9341, 0.031], ["H", "2a", 0.4197, 0.9807, 0.4181], ["H", "2a", 0.4373, 0.7867, 0.7317], ["H", "2a", 0.4379, 0.9837, 0.2311], ["H", "2a", 0.4766, 0.5893, 0.0914], ["O", "2a", 0.0253, 0.4781, 0.0299], ["O", "2a", 0.1094, 0.4499, 0.8885], ["O", "2a", 0.2834, 0.334, 0.1672], ["O", "2a", 0.4316, 0.612, 0.8965], ["Cl", "2a", 0.0897, 0.2625, 0.4976]], "relaxed_in": "r²SCAN+rVV10", "starting_structure": "a measured one from the Crystallography Open Database"}, "ground_state": {"method": "r²SCAN+rVV10", "program": "our DFT code", "energy_above_hull_meV_per_atom": 229, "magnetic_order": "none"}, "run_times": {"this_property": ["Our DFT code, r²SCAN+rVV10 single point with density of states (76 atoms, 36 k-points, 270-point k-mesh for the density of states): 3.3 min on 16 vCPUs (AMD EPYC)."]}}